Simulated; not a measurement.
{"formula": "BaB12H12", "space_group": "P31c", "property": "vacancy", "of": {"defect": "B vacancy", "site": ["B", "6c", 0.2121, 0.6998, 0.2613], "charge": 0}, "method": {"name": "r²SCAN supercell, relaxed in a fixed cell", "program": "dft", "known_error": "In 25 pure metals the vacancy's energy was 0.3 eV from the measured one on average and up to 1.1 eV off, and five vacancies other than O's in compounds with a gap were 0.2 to 1.1 eV too low; no alloy or metallic compound was checked, and of magnetic compounds only two oxides, whose O vacancies were 0.3 and 0.9 eV too high."}, "notes": ["It is in a supercell of 150 atoms that repeats every 12.6 Å.", "In the compound the chemical potential of B is at most its element's, and wherever it is lower, the vacancy costs less by as much.", "Only the neutral defect was calculated, though in a crystal with a gap a charged one may cost less.", "An element's sites are numbered in the order in which the structure lists them.", "The remaining notes are on the crystal's structure and ground state.", "The gap in r²SCAN is typically 20 to 30% too narrow, by our tests."], "structure": {"cell": {"a": 7.292, "c": 11.776}, "sites": [["Ba", "2b", "1/3", "2/3", -0.0003], ["B", "6c", 0.0848, 0.4711, 0.3477], ["B", "6c", 0.1365, 0.7194, 0.4023], ["B", "6c", 0.1797, 0.5448, 0.4887], ["B", "6c", 0.2121, 0.6998, 0.2613], ["H", "6c", 0.0016, 0.7596, 0.9223], ["H", "6c", 0.0739, 0.4586, 0.5706], ["H", "6c", 0.0902, 0.4223, 0.8249], ["H", "6c", 0.1243, 0.7243, 0.1816]], "relaxed_in": "r²SCAN", "starting_structure": "a calculated one from the Materials Project"}, "values": {"formation_energy_with_its_atom_put_in_its_element_eV": 3.9, "the_same_with_no_atom_moved_eV": 7.11, "element_as": "α-rhombohedral B (space group R-3m)", "change_of_net_moment_muB": 1.0}, "ground_state": {"method": "r²SCAN", "program": "dft", "energy_above_hull_meV_per_atom": 0, "magnetic_order": "none"}, "notes_on_the_results": {"notes": ["Of the sites that DFT relaxed, the cheapest is B4.", "Relaxing moves the nearest atom, H, by 0.17 Å inwards. That counts only the distance from the site, and the whole move is up to 1.58 Å. The distances that shorten by 0.4 Å or more, to under 3.6 Å, are 2 B–H from 2.60 to 1.32 Å, 1 B–H from 2.61 to 2.18 Å, 1 B–H from 3.93 to 2.46 Å, 2 B–H from 3.94 to 2.81 Å, 2 H–H from 3.00 to 2.00 Å, 2 B–H from 3.95 to 3.43 Å and 3 more, which may include new bonds.", "The crystal's gap in r²SCAN is 6.26 eV, and the vacancy leaves 2.0 electrons in it, about 1.2 eV above the valence band, and 1.0 electrons in it, about 2.3 eV above the valence band, and 1.0 empty states in it, about 3.4 eV above the valence band. Further filled levels lie up to about 0.2 eV above the valence band.", "A learned potential (PET-OMat) gave DFT its first guesses. It also pushed the atoms around this vacancy to look for other minima, and the lowest that it reached in that way led DFT to the form that counts. Such a search can miss a still lower one. Also relaxed: B1 from a pushed guess, at the same energy (its largest move is H's 1.42 Å, its shortest new contact is B–H at 1.31 Å and its highest filled level lies about 2.2 eV above the valence band); B3 from a pushed guess, 0.02 eV higher (its largest move is H's 1.48 Å, its shortest new contact is B–H at 1.30 Å and its highest filled level lies about 2.2 eV above the valence band); B2 from its first guess, 0.05 eV higher (its largest move is H's 1.53 Å, its shortest new contact is B–H at 1.31 Å and its highest filled level lies about 2.3 eV above the valence band); B1 from its first guess, 0.07 eV higher; B2 from a pushed guess, 0.11 eV higher; B3 from its first guess, 0.12 eV higher; B2 from the undistorted crystal, 0.14 eV higher; B3 from the undistorted crystal, 0.16 eV higher; B4 from its first guess, 0.17 eV higher; B4 from the undistorted crystal, 0.26 eV higher."]}, "run_times": {"this_property": ["Choice of a supercell: 2 s on 16 vCPUs (AMD EPYC).", "The learned potential PET-OMat, relaxations of a supercell with a vacancy (149 atoms, 4 defect positions): 7.1 min on 16 vCPUs (AMD EPYC).", "r²SCAN relaxation in a fixed cell, 25 runs (4 k-points): from 20 s (150 atoms, 4 steps) to 80 s (149 atoms, 26 steps) on 16 vCPUs (AMD EPYC), summing to 17 min.", "r²SCAN single point, 37 runs: from 9 s (50 atoms, 48 k-points) to 1.8 min (149 atoms, 16 k-points, spin-polarised) on 16 vCPUs (AMD EPYC), summing to 26 min.", "r²SCAN single point (50 atoms, 12 k-points): 12 s on 4 vCPUs (AMD EPYC).", "Together these used 13 vCPU-hours.", "Its runs, timed or not, include those on the perfect crystal, but not any shared ones behind its element's energy."]}}